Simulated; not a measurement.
{"reaction": "[TeCl₄(H₂O)₂] + Cl⁻ ⇌ [TeCl₅]⁻ + 2 H₂O", "what": "Binding of Cl⁻, to give Te(IV) with 5 × chloride, at a net charge of −1", "ligand": {"name": "chloride", "as_a_neutral_molecule": "HCl", "SMILES_without_its_movable_protons,_and_with_its_donors_numbered": "[Cl-:1]"}, "about": "An equilibrium in water at 25 °C and infinite dilution, of the sort that decides what wet etches, cleans and polishes dissolve and keep in solution. A complex here has one central atom, and is given in its lowest form found, with whatever number of bound waters that has. Ions and ligands are crossed to fill series, so many of these species would really precipitate, polymerise or react further, or form too slowly to be seen, and none of that is considered.", "series": ["Binding of Cl⁻, to give M(IV) with 5 × chloride, at a net charge of −1", "Binding of L, with a charge of −1, to give Te(IV) with 5 × L, at a net charge of −1", "Binding of Cl⁻, to give Te(IV) with n × chloride, at a net charge of +4 − n"], "method": {"solvent": "There are two models of the water, both inside a continuum. The fuller one gives each solute 12 explicit outer waters, beyond any that are bound to its centre. The other has no outer waters. The continuum has no hydrogen bonds, and hydrates small or highly charged ions too weakly, so without outer waters a reaction that neutralises charge is often too favourable by many powers of ten.", "structures": "The learned potential OrbMol-v2, with a cheap continuum and corrections from DFT, searched the number of bound waters, the donors, the protons' places, the shape and the conformation. The lowest forms were then relaxed in B3LYP-D4 by PySCF, in C-PCM water with SMD's radii, with def2-SVP on H to F, def2-TZVP on heavier atoms (less the main groups' f functions), and diffuse functions on N, chalcogens and halogens. They were ranked by their free energy in ωB97M-V, the main method, less 8 kJ/mol for each bound water, which is our estimate of its gain from outer waters. The lowest was given outer waters, as were any close second and any likely form with one or two more bound waters, which may last only among outer ones. The lowest of those was then taken, by that method and the potential's vibrations, or by DFT's own where those were in doubt. It's used in every method. The model with no outer waters uses the form from which that cluster was begun, which needn't be its own lowest. Except under its clusters, a species is described below as it is with no outer waters.", "outer_waters": "The learned potential searched about 250 arrangements of the outer waters on that form, and B3LYP-D4 relaxed the whole of the likeliest cluster in which the solute keeps its protons and ligands. Its vibrations are from one-sided differences of DFT's forces, less the potential's estimate of their anharmonic error. A solute X has the chemical potential of X(H₂O)₁₂, less that of (H₂O)₁₂ at a twelfth of the liquid's concentration. One minimum so stands for the liquid's many arrangements. Bound waters may come off as it relaxes, which leaves more than 12 outer ones, and those further ones are subtracted at water's own chemical potential. The solute's conformation isn't searched again among the waters, so it may keep an inner hydrogen bond that they would really open. A free ligand, or an ion with only water's ligands, usually has the mean of two or three independent searches. Any CCSD(T) value with outer waters is ωB97M-V's, plus what CCSD(T) changes in the reaction without them, in which each proton is for this counted as H₃O⁺ less H₂O. There is none if a species has another form among the waters.", "free_energies": "All methods share the terms for nuclear motion: a rigid rotor with B3LYP-D4's unscaled harmonic vibrations, from differences of its forces, with Grimme's free-rotor entropy for modes under about 100 cm⁻¹. Small imaginary wavenumbers, which waters' nearly free turns often give, count as real. The terms include the spin's multiplicity and the symmetry number, which for a complex and its clusters is that of its donors on the nearest ideal polyhedron, halved if it's chiral and its ligand isn't. A linear complex has the whole molecule's, if that is larger. Other forms, conformers and orbital degeneracy aren't counted. Solutes are at 1 mol/L, and water is the pure liquid.", "energies": "Final energies are single points by PySCF, in the def2-TZVPD basis with density fitting, in SMD's continuum of water at 25 °C, with SMD18's radii for Br and I and at least 2 Å for each metal. Elements past Kr have def2's scalar-relativistic core potentials, and there is no other relativity, no spin–orbit coupling and no counterpoise correction. The second continuum is C-PCM, with 1.2 times the van der Waals radii (1.32 Å for H, and at least 2.4 Å for metals) and no surface tensions. The values in a vacuum are on the same structures. There most ions with two or more negative charges don't bind their last electrons, which only the basis holds in. CCSD(T) is a composite estimate of its basis limit in a vacuum, with ωB97M-V's solvation energy added: Hartree–Fock in quadruple zeta, MP2's correlation extrapolated from triple and quadruple zeta (both by PySCF), and Psi4's DLPNO-CCSD(T) less its local MP2 in triple zeta, with its normal cut-offs, but for a tight one on pairs and looser ones on triples. The bases are jun-cc-pV(n+d)Z for H, B to F and Al to Cl, cc-pwCVnZ for the d block, and aug-cc-pwCVnZ less its highest diffuse shell for the heavier p block, with core potentials from Cu on. The d block's outer cores and the heavier p block's d shells are correlated, and other cores are frozen. On 14 small reactions of ours, the local approximation was 0.014 eV (0.6% of their mean size) from canonical CCSD(T) on average, and at most 0.04 eV (3%), and bound every complex a little too weakly.", "water": "With outer waters, a water molecule's chemical potential is the step from (H₂O)₁₂ to (H₂O)₁₃, by the means of about 16 searches of each. Without them, it's that of one molecule in the continuum, at 55.34 mol/L.", "properties": "Charges, spins and Wiberg's bond orders are of ωB97M-V's orbitals in SMD, in intrinsic atomic orbitals that are built on the free atoms' Hartree–Fock orbitals. The frontier levels are that calculation's too, where the lowest empty one is often a diffuse state, and the dipole is about the centre of mass.", "tests": "Of 464 species that were searched again with twice the starts, 13 came out over 14 kJ/mol lower with outer waters, which is 2.5 powers of ten in a constant, and 13 as much higher. The largest fall was 25 kJ/mol. Of 925 searches of outer waters on ions that had several, 1 ended over 25 kJ/mol above their middle one, or the lower of two. Such a stray is left out, but wouldn't be noticed in a complex with a ligand, which nearly always has only one. In 189 reactions with no outer waters, ωB97M-V/def2-QZVPPD was 2.9 kJ/mol from the main method on average (4.2% of their free energies' mean size). In 189 reactions with no outer waters, ωB97M-V by Psi4 was 0.9 kJ/mol from the main method on average (1.3% of their free energies' mean size).", "runs": "The runs below include those on rival forms, whose warnings needn't apply to the forms that are used."}, "results": [{"model": "with 12 outer waters", "equation": "[TeCl₄(H₂O)₂] + Cl⁻ ⇌ [TeCl₅]⁻ + 2 H₂O", "known_error": "Against 553 binding constants that were measured, or follow from measured constants, ωB97M-V's values with 12 outer waters were 2.5 powers of ten off on average (50% of their mean size), with a mean error of +1.8. The other methods' average misses were: PBE0-D3(BJ) 3.3, r²SCAN-D4 2.9, CCSD(T) 2.5 (on 131). Between like-charged cases that differ only in the ion or the ligand, the 2741 changes were off by 67% of their measured mean size, and 92% of the 1754 of a power of ten or more had the right sign. Within one oxidation state, the 2708 changes were off by 67% of their measured mean size, and 92% of the 1736 of a power of ten or more had the right sign. The check of ωB97M-V, whose marks were 2 powers of ten, 50% and 85%, was missed. For the 270 with a ligand that we class, like this one, as binding by one donor, the mean error was +0.3, with a standard deviation of 1.9. For the 16 with this case's charges, the mean error was −0.1, with a standard deviation of 2.0. For the 39 with this ligand, the mean error was −1.0, with a standard deviation of 2.0. Too few have this ion to give an error for those.", "scatter": "Independent searches of one solute's outer waters scatter by about 6 kJ/mol, which here is a standard deviation of about 1.5 in the value.", "log₁₀ K of binding": {"ωB97M-V": 2.0, "PBE0-D3(BJ)": 0.1, "r²SCAN-D4": -1.3, "CCSD(T)": 4.0}, "agreement": "The 4 methods differ in sign, and span 5.3, or 265% of ωB97M-V's value. They share the structures and the model of the water, whose errors aren't in that spread."}, {"model": "with no outer waters", "equation": "[TeCl₄(H₂O)₂] + Cl⁻ ⇌ [TeCl₅]⁻ + 2 H₂O", "known_error": "Against 553 binding constants that were measured, or follow from measured constants, ωB97M-V's values with no outer waters were 9.3 powers of ten off on average (185% of their mean size), with a mean error of +9.3. The other methods' average misses were: PBE0-D3(BJ) 10.0, r²SCAN-D4 10.1, LC-ωPBE-D3(BJ) 10.4, CCSD(T) 9.1 (on 188). Between like-charged cases that differ only in the ion or the ligand, the 2741 changes were off by 121% of their measured mean size, and 93% of the 1754 of a power of ten or more had the right sign. Within one oxidation state, the 2708 changes were off by 120% of their measured mean size, and 93% of the 1736 of a power of ten or more had the right sign. The check of ωB97M-V, whose marks were 2 powers of ten, 50% and 85%, was missed. For the 270 with a ligand that we class, like this one, as binding by one donor, the mean error was +6.9, with a standard deviation of 5.1. For the 16 with this case's charges, the mean error was +8.7, with a standard deviation of 4.2. For the 39 with this ligand, the mean error was +8.3, with a standard deviation of 4.2. Too few have this ion to give an error for those.", "log₁₀ K of binding": {"ωB97M-V": 11.6, "PBE0-D3(BJ)": 12.4, "r²SCAN-D4": 11.8, "LC-ωPBE-D3(BJ)": 12.3, "CCSD(T)": 13.5}, "agreement": "The 5 methods agree in sign, and span 1.9, or 16% of ωB97M-V's value. They share the structures and the model of the water, whose errors aren't in that spread.", "in_another_continuum": {"ωB97M-V in C-PCM": 8.6}}], "free_energy's_parts_kJ_per_mol": {"ωB97M-V energy in a vacuum": -163.8, "ωB97M-V SMD solvation": 124.5, "B3LYP-D4 nuclear motion, with spin and symmetry": -26.7, "total with no outer waters": -66.0, "ωB97M-V change to the model with outer waters": 54.4, "total with 12 outer waters": -11.6}, "species": [{"species": "[TeCl₄(H₂O)₂]", "spin": "singlet", "coordination_number": 6, "shape": "octahedral", "opposite_each_other": ["Cl and Cl", "Cl and H₂O", "Cl and H₂O"], "bonds_to_the_centre": [{"donor": "Cl", "B3LYP-D4_lengths_Å": [2.417, 2.425, 2.549, 2.571], "ωB97M-V_bond_orders": [0.77, 0.76, 0.54, 0.51]}, {"donor": "H₂O", "B3LYP-D4_lengths_Å": [2.572, 2.59], "ωB97M-V_bond_orders": [0.15, 0.14]}], "ωB97M-V_charges_e": {"Te": 1.66, "Cl, on average": -0.47, "H₂O, on average": 0.11}, "most_positive_proton": {"on": "O", "ωB97M-V_charge_e": 0.433, "B3LYP-D4_bond_length_Å": 0.973}, "ωB97M-V_levels_eV": {"highest filled": -9.641, "lowest empty": -0.824}, "ωB97M-V_dipole_D": 8.6, "ωB97M-V_SMD_solvation_energy_kJ_per_mol": -95.8, "CCSD_T1_diagnostic": 0.013, "B3LYP-D4_zero_point_energy_kJ_per_mol": 136.5, "symmetry_number": 2, "searched": {"relaxations by the learned potential": 176, "constitutions ranked by DFT": 6, "forms that DFT began to relax": 9}, "other_forms": [{"form": "[TeCl₄(H₂O)]", "spin": "singlet", "shape": "square pyramidal", "donors": {"Cl": 4, "H₂O": 1}, "free_energy_above_it_with_no_outer_waters_kJ_per_mol": {"ωB97M-V": -7.5, "PBE0-D3(BJ)": -2.3, "r²SCAN-D4": 3.0, "LC-ωPBE-D3(BJ)": -11.0}}], "forms_compared_with_outer_waters": {"about": "Each is from its own search, and as DFT left it. Their free energies are by ωB97M-V and the learned potential's vibrations, and are unsure by about 10 kJ/mol. ", "forms": [{"form": "[TeCl₄(H₂O)₂]", "spin": "singlet", "shape": "octahedral", "donors": {"Cl": 4, "H₂O": 2}, "free_energy_kJ_per_mol": 0}, {"form": "[TeCl₄(H₂O)]", "spin": "singlet", "shape": "square pyramidal", "donors": {"Cl": 4, "H₂O": 1}, "free_energy_kJ_per_mol": 5}]}, "its_clusters_with_outer_waters": [{"hydrogen_bonds_given_to_the_outer_waters": 4, "hydrogen_bonds_taken_from_them": 5, "ωB97M-V_charge_on_them_e": 0.18, "B3LYP-D4_bonds_to_the_centre_Å": {"Cl": [2.436, 2.47, 2.532, 2.669], "H₂O": [2.365, 2.509]}, "ωB97M-V_chemical_potential_less_that_with_no_outer_waters_kJ_per_mol": 11.2}]}, {"species": "Cl⁻", "spin": "singlet", "ωB97M-V_most_negative_donor's_charge_e": -1.0, "ωB97M-V_levels_eV": {"highest filled": -8.9, "lowest empty": 2.17}, "ωB97M-V_dipole_D": 0.0, "ωB97M-V_SMD_solvation_energy_kJ_per_mol": -269.7, "CCSD_T1_diagnostic": 0.0066, "B3LYP-D4_zero_point_energy_kJ_per_mol": 0.0, "symmetry_number": 1, "its_clusters_with_outer_waters": [{"hydrogen_bonds_given_to_the_outer_waters": 0, "hydrogen_bonds_taken_from_them": 4, "ωB97M-V_charge_on_them_e": -0.25, "ωB97M-V_chemical_potential_less_that_with_no_outer_waters_kJ_per_mol": -32.2}, {"hydrogen_bonds_given_to_the_outer_waters": 0, "hydrogen_bonds_taken_from_them": 4, "ωB97M-V_charge_on_them_e": -0.27, "ωB97M-V_chemical_potential_less_that_with_no_outer_waters_kJ_per_mol": -30.5}, {"hydrogen_bonds_given_to_the_outer_waters": 0, "hydrogen_bonds_taken_from_them": 4, "ωB97M-V_charge_on_them_e": -0.26, "ωB97M-V_chemical_potential_less_that_with_no_outer_waters_kJ_per_mol": -31.9}]}, {"species": "[TeCl₅]⁻", "spin": "singlet", "coordination_number": 5, "shape": "distorted square pyramidal", "bonds_to_the_centre": [{"donor": "Cl", "B3LYP-D4_lengths_Å": [2.388, 2.559, 2.56, 2.56, 2.561], "ωB97M-V_bond_orders": [0.82, 0.52, 0.52, 0.52, 0.52]}], "ωB97M-V_charges_e": {"Te": 1.57, "Cl, on average": -0.51}, "ωB97M-V_levels_eV": {"highest filled": -9.305, "lowest empty": -1.157}, "ωB97M-V_dipole_D": 1.04, "ωB97M-V_SMD_solvation_energy_kJ_per_mol": -179.4, "CCSD_T1_diagnostic": 0.0134, "B3LYP-D4_zero_point_energy_kJ_per_mol": 12.1, "symmetry_number": 4, "searched": {"relaxations by the learned potential": 176, "constitutions ranked by DFT": 4, "forms that DFT began to relax": 9}, "other_forms": [{"form": "[TeCl₅(H₂O)]⁻", "spin": "singlet", "shape": "octahedral", "donors": {"Cl": 5, "H₂O": 1}, "free_energy_above_it_with_no_outer_waters_kJ_per_mol": {"ωB97M-V": 14.0, "PBE0-D3(BJ)": 8.0, "r²SCAN-D4": 1.8, "LC-ωPBE-D3(BJ)": 18.5}}], "B3LYP-D4_harmonic_wavenumbers_cm⁻¹": "75 90 92 110 118 147 148 219 220 226 251 324", "B3LYP-D4_atoms_Å": "Te 0.000 0.000 0.000; Cl -2.371 0.084 -0.268; Cl 0.212 -0.651 -2.466; Cl -0.196 -2.471 0.638; Cl -0.296 0.656 2.457; Cl 0.124 2.476 -0.641", "forms_compared_with_outer_waters": {"about": "Each is from its own search, and as DFT left it. Their free energies are by ωB97M-V and the learned potential's vibrations, and are unsure by about 10 kJ/mol. ", "forms": [{"form": "[TeCl₅]⁻", "spin": "singlet", "shape": "square pyramidal", "donors": {"Cl": 5}, "free_energy_kJ_per_mol": 0}, {"form": "[TeCl₅(H₂O)]⁻", "spin": "singlet", "shape": "octahedral", "donors": {"Cl": 5, "H₂O": 1}, "free_energy_kJ_per_mol": 10}]}, "its_clusters_with_outer_waters": [{"hydrogen_bonds_given_to_the_outer_waters": 0, "hydrogen_bonds_taken_from_them": 4, "ωB97M-V_charge_on_them_e": -0.15, "B3LYP-D4_bonds_to_the_centre_Å": {"Cl": [2.357, 2.55, 2.564, 2.571, 2.591]}, "ωB97M-V_chemical_potential_less_that_with_no_outer_waters_kJ_per_mol": 16.0}], "the_first_cluster's_B3LYP-D4_atoms_Å": "Te 0.000 0.000 0.000; Cl -1.639 0.223 -1.679; Cl 1.358 -1.399 -1.644; Cl -1.134 -2.131 0.862; Cl -1.567 1.456 1.462; Cl 1.198 2.116 -0.834; O -1.483 1.354 -5.035; H -1.107 0.483 -4.770; H -1.232 1.999 -4.330; O -0.117 1.659 -7.382; H -0.747 1.892 -8.080; H -0.651 1.648 -6.548; O -4.729 -0.012 0.031; H -4.794 0.646 -0.711; H -3.974 0.291 0.561; O -4.056 0.530 -4.312; H -3.840 -0.409 -4.112; H -3.199 0.906 -4.617; O -0.878 3.268 -3.143; H -1.583 3.371 -2.460; H -0.100 2.981 -2.633; O -3.876 -2.388 -1.061; H -3.045 -2.524 -0.574; H -4.220 -1.534 -0.694; O -0.687 -1.276 -4.481; H -0.077 -1.369 -3.731; H -1.550 -1.639 -4.168; O -4.869 1.792 -2.005; H -4.557 1.354 -2.836; H -4.151 2.409 -1.748; O -2.747 3.415 -1.097; H -2.977 4.302 -0.779; H -2.385 2.953 -0.319; O -3.221 -2.063 -3.680; H -3.452 -2.210 -2.723; H -3.627 -2.798 -4.164; O 0.350 -1.133 -7.109; H -0.011 -1.251 -6.205; H 0.218 -0.178 -7.291; O -0.491 5.246 -5.043; H -0.619 4.588 -4.322; H -0.357 6.088 -4.585"}], "run_times": ["a search by a learned potential (OrbMol-v2, with a cheap continuum), with single points and forces by B3LYP-D4 in C-PCM water in PySCF, 2 runs (12 to 14 atoms): 124 to 137 s each on 8 vCPUs (AMD EPYC, Intel Xeon).", "relaxation of the likeliest forms by B3LYP-D4 in C-PCM water, in PySCF, 2 runs (12 to 14 atoms): 405 to 509 s each on 8 vCPUs (AMD EPYC).", "a search by a learned potential (OrbMol-v2, with a cheap continuum), with single points by B3LYP-D4 in C-PCM water in PySCF (3 atoms): 18 s on 8 vCPUs (AMD EPYC).", "relaxation of the likeliest forms by B3LYP-D4 in C-PCM water, in PySCF (3 atoms): 17 s on 4 vCPUs (AMD EPYC).", "vibrations by B3LYP-D4 in C-PCM water, in PySCF, 3 runs (3 to 8 atoms): 5 to 263 s each on 4 vCPUs (AMD EPYC).", "def2-TZVPD single points in PySCF, in four functionals in SMD water, and in ωB97M-V also in C-PCM and a vacuum, 10 runs (1 to 11 atoms): 9 to 293 s each on 4 vCPUs (AMD EPYC, Intel Xeon).", "vibrations by B3LYP-D4 in C-PCM water, in PySCF, 2 runs (9 to 11 atoms): 139 to 154 s each on 16 vCPUs (AMD EPYC).", "a search of outer waters by a learned potential (OrbMol-v2, with a cheap continuum), 7 runs (37 to 47 atoms): 417 to 637 s each on 32 vCPUs (AMD EPYC, Intel Xeon).", "relaxation with outer waters by B3LYP-D4 in C-PCM water, in PySCF, 7 runs (37 to 47 atoms): 310 to 1,210 s each on 16 vCPUs (AMD EPYC, Intel Xeon).", "def2-TZVPD single points in PySCF, in three functionals in SMD water, 4 runs (42 to 47 atoms): 776 to 1,665 s each on 16 vCPUs (AMD EPYC, Intel Xeon).", "vibrations with outer waters by B3LYP-D4 in C-PCM water, in PySCF, 7 runs (37 to 47 atoms): 642 to 1,564 s each on 32 vCPUs (AMD EPYC, Intel Xeon).", "single point by B3LYP-D4 in C-PCM water, in PySCF (1 atoms): 11 s on 4 vCPUs (AMD EPYC).", "def2-TZVPD single points in PySCF, in three functionals in SMD water, 3 runs (37 atoms): 535 to 639 s each on 8 vCPUs (AMD EPYC, Intel Xeon)."]}